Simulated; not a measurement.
{"formula": "Na2Sc2ThTe6", "space_group": "C2/m", "property": "relaxed structure and formation energy", "method": {"name": "r²SCAN+rVV10", "program": "our DFT code"}, "notes": ["A learned potential took the relaxation's first steps, and DFT finished it. No distortion of lower symmetry was looked for, except any that an order of spins or orbitals brings, so the crystal may be unstable against one.", "The values with spin–orbit coupling rest on a further run, with no atom moved. All the others leave it out. In our tests on ThN and ThTe, the coupling raised the formation energy by 0.01 eV per atom in our DFT code, but by 0.06 and 0.03 in VASP.", "The hull is built from a list of measured and predicted phases of these elements, in the same method. Most of those were relaxed by a learned potential and then loosely by DFT, which in a few left the potential's cell as it was.", "In our tests the cohesive energies of 22 transition metals missed by 0.4 eV per atom on average, and a compound carries its elements' errors in proportion.", "In our tests the cohesive energies of Th to Cm missed by up to 1 eV per atom.", "A label such as Te1 counts that element's sites, in the structure's order.", "The formation energy is relative to bcc Na, hcp Sc (ferromagnetic in r²SCAN+rVV10, unlike the real metal; the moments lower that metal by about 40 meV per Sc atom), fcc Th and trigonal Te.", "Our list of phases has no other structure of this formula, so none was compared.", "Thorium has no stable isotope, so this crystal is radioactive.", "The gap in r²SCAN+rVV10 is typically 20 to 30% too narrow, by our tests.", "With spin–orbit coupling a gap in r²SCAN+rVV10 is usually too narrow, so it needn't be nearer the real one than the gap without."], "values": {"formation_energy_eV_per_atom": -1.389, "energy_above_hull_meV_per_atom": 24, "cohesive_energy_eV_per_atom": 4.3, "band_gap_eV": 1.2, "gap_is_direct": false, "least_direct_gap_eV": 1.73, "density_g_per_cm3": 5.32, "volume_Å3_per_atom": 32.17, "magnetic_order": "none", "formation_energy_with_spin_orbit_eV_per_atom": -1.383, "band_gap_with_spin_orbit_eV": 0.95, "least_direct_gap_with_spin_orbit_eV": 1.6, "dimensions_of_bonding": 3, "is_polar": false, "nearest_neighbours_Å": {"Sc–Te": 2.95, "Th–Te": 3.11, "Na–Te": 3.16}, "neighbours": {"Na": "6 Te (2 at 3.16, 2 at 3.20 and 2 at 3.21 Å) [NaTe₆ octahedron, angles 82 to 100°]", "Sc": "6 Te (2 at 2.95 and 4 at 2.96 Å) [ScTe₆ octahedron, angles 86 to 94°]", "Th": "6 Te (4 at 3.11 and 2 at 3.13 Å) [ThTe₆ octahedron]", "Te1": "2 Sc at 2.96 Å, 1 Th at 3.13 Å and 2 Na at 3.20 Å", "Te2": "2 Sc at 2.95 and 2.96 Å, 1 Th at 3.11 Å and 2 Na at 3.16 and 3.21 Å"}, "lowest_mixture_of_other_formulas": [{"formula": "NaScTe2", "space_group": "R-3m", "share_of_atoms": 0.727, "formation_energy_eV_per_atom": -1.409, "structure_is_by_analogy": true}, {"formula": "ThTe2", "space_group": "Pnma", "share_of_atoms": 0.273, "formation_energy_eV_per_atom": -1.425, "structure_is_by_analogy": true}], "energy_above_that_mixture_meV_per_atom": 24}, "structure": {"cell": {"a": 7.391, "b": 12.898, "c": 7.807, "beta": 107.99}, "sites": [["Na", "4g", 0, 0.1599, 0], ["Sc", "4h", 0, 0.3327, 0.5], ["Th", "2c", 0, 0, 0.5], ["Te", "4i", 0.2791, 0, 0.2694], ["Te", "8j", 0.2499, 0.1744, 0.7303]], "relaxed_in": "r²SCAN+rVV10", "before_relaxation": {"source": "a calculated one from the Alexandria database", "space_group": "C2/m", "cell": {"a": 7.429, "b": 12.949, "c": 8.015, "beta": 107.69}, "sites": [["Na", "4g", 0, 0.1603, 0], ["Sc", "4h", 0, 0.3325, 0.5], ["Th", "2c", 0, 0, 0.5], ["Te", "4i", 0.2796, 0, 0.2753], ["Te", "8j", 0.248, 0.1745, 0.7252]]}}, "notes_on_the_results": {"notes": ["Through its 6 Te, Na shares edges with 3 Na, 4 Sc and 2 Th, and corners with 4 Sc and 2 Th. Through its 6 Te, Sc shares edges with 4 Na, 3 Sc and 3 Th, and corners with 4 Na. Through its 6 Te, Th shares edges with 4 Na and 6 Sc, and corners with 4 Na.", "No moments survive from a start with parallel spins.", "The band gap is indirect, from Γ to the zone-boundary point k = (0.5, 0.5, −0.5). The least direct gap lies at a point near k = (0, 0.84, 0). Here k is in the reciprocal axes of the conventional cell."], "on_the_method": {"known_error": "On compounds with a large volume per atom in our tests, it missed measured formation enthalpies by 0.06 eV per atom and volumes by 1.7% on average. Its competing phases and elements may have used any of our builds. Put on one zero, their energies agreed within 0.13 meV per atom in nine of ten, but about one magnetic run in fifty ended in another state."}}, "run_times": {"relaxation_and_ground_state": ["The learned potential PET-MAD, first guess at the structure, which DFT may not use (11 atoms): 10 s on 4 vCPUs (AMD EPYC).", "Our DFT code, r²SCAN+rVV10 single point, 2 runs (11 atoms, 3×3×3 k-mesh): 20 s and 24 s (spin-polarised) on 4 vCPUs (Intel Xeon).", "Our DFT code, r²SCAN+rVV10 single point (11 atoms, 5×5×5 k-mesh): 19 s on 16 vCPUs (Intel Xeon).", "Our DFT code, r²SCAN+rVV10 relaxation (11 atoms, 3×3×3 k-mesh, 5 steps): 6 s on 16 vCPUs (AMD EPYC).", "Our DFT code, r²SCAN+rVV10 single point with band energies, 2 runs (11 atoms, 3×3×3 k-mesh): 5 s (bands at 69 k-points) and 10 s (bands at 33 k-points) on 16 vCPUs.", "Our DFT code, r²SCAN+rVV10 single point with band energies (11 atoms, 3×3×3 k-mesh, bands at 23 k-points): 35 s on 4 vCPUs (Intel Xeon).", "Our DFT code, r²SCAN+rVV10+SOC single point with band energies, 2 runs (11 atoms, 3×3×3 k-mesh): 7 s (with a search for the band edges over many further k-points) and 28 s (bands at 11 k-points) on 16 vCPUs.", "Together these used 26 vCPU-minutes."]}}